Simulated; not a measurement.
{"film": "Ru", "face": "Ru(0001)", "precursor": "Ru(dmbd)(CO)3", "co_reactants": ["N2O"], "abbreviations": {"dmbd": "2,3-dimethylbutadiene, C6H10"}, "about": "A calculated cycle of thermal atomic layer deposition (ALD), in growth on one face of the film itself, so it says nothing of nucleation on another material. Its values are calculated, and use a measurement only where they say so. The precursor and the process may never have been tried, and volatility wasn't calculated. * marks an adsorbed species, (g) a gas and (s) a solid. Formulas show which atoms are joined, and no multiple bonds.", "caveat": "In rev-vdW-DF2's tests of this slab with Cl, CO and an adatom, a finer k-mesh than the energies' moved an energy of adsorption by up to 0.01 eV (0.5%), a wider cell (where the site was the same) by 0.01 eV (0.6%), and more held layers by 0.07 eV (3.3%), where the percentages are of those energies' mean size.", "series": ["Thermal ALD on Ru(0001) with N2O, in which the metal's precursor changes", "Thermal ALD on Ru(0001) from Ru(dmbd)(CO)3, in which the co-reactant changes", "Thermal ALD from Ru(dmbd)(CO)3 and N2O, in which the film or its face changes"], "conditions": "Ru(dmbd)(CO)3 at 10 Pa for 2 s, then N2O at 100 Pa for 10 s, each followed by 5 s in vacuum.", "method": {"slab": "The slab was cut from the crystal at rev-vdW-DF2's lattice (a = 2.711, c = 4.276 Å), and is 6.4 Å thick, with its lowest 50% of atoms held.", "dft": "Plane-wave PAW DFT in our DFT code. Each adsorbed fragment and each step was calculated alone on a slab about 11 to 14 Å wide. Learned potentials proposed poses and paths, and rev-vdW-DF2 gave the structures and the adsorbates' harmonic vibrations. r²SCAN+rVV10, optB88-vdW and RPBE are single points on those. optB88-vdW is close kin to rev-vdW-DF2, so their agreement shows little. RPBE has no dispersion, and can leave a molecule unbound on those structures, which acts as a false barrier to its landing, so its kinetics means little for bulky precursors.", "network": "The steps were listed by rule: the loss of each ligand, the scissions of small fragments, chosen transfers of H and of ligands, and the ways to volatile products. A step outside that list may be faster. A metal complex or silane that any of our cycles doses is taken only in the pose in which it lands, even where a step makes it on the face. Some have a form that is lower by 0.2 to about 2 eV, so such a step can be far too slow. A larger ligand breaks down only by the one or two routes that a rough search with the learned potential PET-MAD found easiest, and takes H in one order. That choice matters: for one Ru precursor, adding other cycles' carbon fragments cut the growth 7 to 600 times, and the precursor's own deposition thousands of times.", "rates": "Harmonic transition-state theory, on the adsorbates' own modes less a saddle's lowest, with those under 50 cm⁻¹ raised to that, and ideal gases with their full entropy. There's no tunnelling, and equivalent paths count once. Diffusion and a molecule's landing in its adsorbed state are assumed to have no barrier. An atom joins or leaves a solid, with no barrier, as a bare adatom. On a flat face a lone one usually lies well above the solid, so the last ligand may leave more easily at a real step or island. A metal atom can also do so with one of the face's O, as at a kink, and in a further run with one halogen. Either can give etching, which may or may not be real. Where DFT's layers of a compound film's own elements, or of Al or Zn, gather into islands, atoms also pass straight between those and the solids, which can speed etching as well as growth, though a step's values are a lone adatom's. Other atoms first have to leave theirs.", "simulation": "Our own mean-field rate equations, with 15 sites a nm² and nothing fitted to measurements, ran from the clean face for up to 100 cycles. Residues can go on building up for thousands, so even a growth that isn't marked as still changing may later fall, or stop. By-products never return, one with a metal, Si or B but no C or H leaves no faster than its vapour pressure in that functional allows (where it isn't also a reactant, and the calculated solids and 100 Pa of O2 can make it up; RPBE's is often many powers of ten above the others', and can give false etching), and the face keeps its structure. In a cycle, residues stay on top and block the face, and a solid that their chemical potentials favour is only noted. The precursor was also run by itself, on the steps that all its cycles on this face share, and once more with its metal's carbides, nitrides, oxides and phosphides free to grow and one atomic layer of the film within reach. Any carbon of its own can also become graphite, with no barrier, in a third such run, and in no other. In those three its own O, and its N except on a nitride, are crowded as its other fragments are. No other solid has a surface of its own, so the model can miss the growth of an oxide that ends a real window. The cycles ended sooner only where they repeated exactly, or were very slow to integrate. Any others are marked as still changing if their deposit varied by over 5% plus 0.005 atoms a nm² in the last 30, unless they swing. A swing's mean can depend on the time steps. Bare foreign adatoms that are under 1e-20 a site name no solid, unless the face also holds islands of them, or bare carbon chains.", "crowding": "A fragment's binding weakens as in DFT's layers of it, or of one with the same two or more atoms other than H, and steeply beyond the densest, which a small cell can make too sharp for a large ligand. Any other, and NH3, is raised by the layer's spreading pressure times its van der Waals footprint, and if it's volatile by at most its binding. Any attraction in DFT's layers is left out, unless single atoms gather into islands. A gas with a calculated vapour pressure counts as volatile above 1e-4 Pa, a sharp switch that can itself start or stop the growth. Only this cycle's own layers lend their curves, so another cycle on this face may crowd the same fragment differently. A molecule that may lie on top of the layer takes almost no room, so one that evaporates slowly can pile up past a layer. A metal complex's saddle is raised as its reactants are, and any other by the mean of its two sides. There are no hydrogen bonds between unlike species, so NH3 and H2O are hindered too much. In 5678 of our rev-vdW-DF2 calculations of a fragment or a saddle in a layer of another, made after this rule was chosen, the mean rise was 0.52 eV, and 0.80 eV by this rule, whose mean error was 0.50 eV (77% of the rises' mean size). 40% of those layers were of O, CO, Cl or F, and 75% on pure metals. A full layer can jam, since a step's products need their whole size in it, which can give a false lack of growth. Growth can be very sensitive to those sizes: making one residue 7% smaller cut one cycle's a hundredfold, and giving fragments that differ only in H their own sizes, in place of one, moved some onsets by over 200 K, in several functionals alike. The model also assumes that H crowds only H, that bare metal atoms crowd only each other, that a co-reactant's own O, N, halogen, Si, B, Al or Zn species crowd only each other (but for O beside a halide or oxide precursor), and that all the rest crowd each other. In DFT's layers those groups do crowd each other. The assumption stands in for a real layer's defects and for reactions on top of it, so the groups' amounts can add up to more than a real face holds. One further run has a single group. Where a layer was calculated in two cells, and its lone fragment binds more strongly in the wider one than in the narrower, that gain is left out, as is any smaller repulsion."}, "checks_against_measurements": ["This model missed our pass mark against published processes (70% of each outcome right, and temperatures within 50 K, better than guessing their median and 75% in order). So did an earlier version, whose cases guided its changes. It ran at its own doses, on flat faces, and is fitted to no case, but wasn't built blind to any. Growth counted, self-limited or not, at any temperature that the paper tried, unless one foreign solid stayed favoured. The figures are rev-vdW-DF2's. Its new cases are too few for a pass. Of 6 processes that grew the metal, it grew it in 3, but all of those are just old cases with one more dose. In 6 that grew an oxide or a nitride, it grew no metal, but nothing else either. For 7 precursors, its temperatures of decomposition were a mean 219 K from the published ones (42% of the absolute temperature; +162 K with its sign), or 120 K (23%; +40 K) if their carbon can become graphite, against 85 K for guessing their median. Many of the published ones are only upper bounds, and one is disputed. On the old cases, which are no test of the changes, it grew the metal in 19 of the 24 that did (RPBE in 4, and rev-vdW-DF2 in 2 if every adsorbate crowds every other), and wrongly in 3 of the 11 that didn't. It was off by 78 K (16%; +58 K) in 18 lowest reported temperatures of growth, against 47 K for guessing, and by 267 K (50%; +255 K) in 8 of decomposition, or 126 K (24%; +37 K) with graphite, against 86 K. Temperatures outside 50 to 650 °C count as those ends, and without graphite 9 of the 15 precursors didn't decompose below 650 °C. Most of the processes that grew the metal burn the ligands of Ru, Rh or Ir, and none confirms the model's growth from a chloride, or of a silicide or an aluminide.", "Against the tabulated enthalpies of 26 whole reactions of 12 precursors (halides, carbonyls and RuO₄), for each molecule of precursor, the mean absolute error was 1.57 eV (47% of the mean size) in rev-vdW-DF2, 1.59 (47%) in r²SCAN+rVV10, 1.94 (57%) in optB88-vdW and 1.76 (52%) in RPBE. Every one was too far uphill in every method, so the methods' spread doesn't show this error. VASP repeated three of them in all but RPBE, and was a further 0.05 to 0.36 eV uphill (2% to 13% of the error). In rev-vdW-DF2, 93 differences between them of over 0.3 eV (5.1 on average) were 15% off, and 95% had the right sign. So rev-vdW-DF2 missed our pass mark (0.5 eV and 15%). For 3 that burn two precursors' ligands, the mean absolute error was 5.53 eV (8.9% of the mean size) in rev-vdW-DF2, 4.46 (7.1%) in r²SCAN+rVV10, 5.67 (9.1%) in optB88-vdW and 4.88 (7.8%) in RPBE. So rev-vdW-DF2 missed our pass mark (the same).", "Against 15 barriers of small molecules on Ru, Rh, Ir and NiAl, derived from measurements (three are those of functionals that match molecular beams, one of them RPBE), the mean absolute error was 0.41 eV (46% of the mean size) in rev-vdW-DF2, 0.50 (55%) in r²SCAN+rVV10, 0.35 (39%) in optB88-vdW and 0.16 (18%) in RPBE. On average rev-vdW-DF2 put the 7 from the gas 0.56 eV (77%) too low, the 5 splittings on the surface 0.29 eV (31%) too low and the 3 recombinations 0.28 eV (22%) too high. In rev-vdW-DF2, 29 differences between them of over 0.2 eV (0.87 on average) were 58% off, and 86% had the right sign. So rev-vdW-DF2 missed our pass mark (0.2 eV and 25%, with differences under 50% off and 85% right in sign). RPBE met it. Trends between faces are barely tested. No measured case had a halogen, a precursor or a large ligand, or was on Mo or a silicide.", "Against 9 binding energies of H, O and small molecules on Ru, Rh and Ir, derived from measurements, the mean absolute error was 0.33 eV (29% of the mean size) in rev-vdW-DF2, 0.49 (43%) in r²SCAN+rVV10, 0.33 (29%) in optB88-vdW and 0.29 (25%) in RPBE. In rev-vdW-DF2, all of them were too strong. RPBE's error is mostly that of NH₃ and two alkanes, which it binds too weakly or not at all. In rev-vdW-DF2, 7 differences between them of over 0.2 eV (0.61 on average) were 25% off, and 100% had the right sign. So rev-vdW-DF2 missed our pass mark (0.2 eV and 25%, with differences under 50% off and 85% right in sign). Trends between faces are barely tested. No measured case had a halogen, a precursor or a large ligand, or was on Mo or a compound."], "this_network": {"fragments": 97, "steps": {"with a saddle": 164, "with no saddle on their lowest proposed path": 5, "with an estimated top": 5}, "layers": 17}, "how_steps_are_given": "Each functional's list is the reaction energy and the barrier (electronic, in eV), and log10 of the rate constant per second at 200, 300 and 400 °C. All are for the bare face, and count from reactants that lie apart, so crowding changes them. A rate is the constant times each reactant's coverage, and a landing's is for one site at its dose's pressure. The bonds and the prefactor are rev-vdW-DF2's, and the prefactor goes with the electronic barrier at 300 °C. The lists of fastest steps rank only scissions, chosen transfers and desorption, and not additions or most other reverse steps, which may be faster.", "cycle": {"simulation": "rev-vdW-DF2's at 375 °C", "outcome": "self-limited growth", "its last cycle's balance for each Ru atom, to two figures, without traces but with side reactions, which an endless supply of gas can make huge": "Ru(dmbd)(CO)3(g) + 11 N2O(g) → Ru(s) + 4.9 CO2(g) + 0.16 HCN(g) + 4 CO(g) + 4.9 H2(g) + 11 N2(g) + 0.15 NO(g)", "route": "One closed route along that cycle's net flows, for one unit of Ru. Others run beside it, so its net reaction needn't be the balance.", "net": {"reaction": "Ru(dmbd)(CO)3(g) + 10 N2O(g) → Ru(s) + 4 CO2(g) + 5 CO(g) + 5 H2(g) + 10 N2(g)", "electronic energy, and free energy at 200, 300 and 400 °C with each gas at 1 bar, in eV": {"rev-vdW-DF2": [-16.53, -26.87, -28.69, -30.52], "r²SCAN+rVV10": [-16.97, -27.31, -29.12, -30.96], "optB88-vdW": [-17.69, -28.04, -29.85, -31.68], "RPBE": [-18.08, -28.42, -30.24, -32.07]}, "agreement": "The functionals agree on the sign at 300 °C, where they differ by up to 1.55 eV, or 5% of its mean size.", "by_other_methods": {"about": "Enthalpy at 298 K, partly from measurement. The gases and the solid's free atoms are in each method, in Gaussians, with rev-vdW-DF2's vibrations. The atoms condense by their elements' measured enthalpies of sublimation (CRC Handbook, 2000), and a compound forms from its elements in rev-vdW-DF2. It has no spin–orbit coupling, whose lowering of a heavy atom would put deposition further downhill. No rate or simulation uses it. Against the tabulated enthalpies of 12 reductions of gaseous halides and oxides by H₂, the mean absolute error was 0.46 eV (20% of the mean size) in ωB97M-V, 0.55 (23%) in ωB97M(2) and 0.35 (15%) in CCSD(T). So ωB97M-V missed our pass mark (0.5 eV and 15%). On the 26 reactions by which the slabs' methods were checked, the mean absolute error was 0.72 eV (21% of the mean size) in ωB97M-V, 0.85 (25%) in ωB97M(2) and 0.32 (9.4%) in CCSD(T). On the 3 that burn ligands, the mean absolute error was 1.68 eV (2.7% of the mean size) in ωB97M-V, 1.68 (2.7%) in ωB97M(2) and 0.32 (2.1%) in CCSD(T) (on the 1 that gave a value). No scored case had Rh or Ir.", "enthalpy_at_25_°C_eV": {"CCSD(T)": -26.11, "ωB97M-V": -26.39, "ωB97M(2)": -25.21}}}, "doses": [{"dose": "Ru(dmbd)(CO)3", "sum": "Ru(dmbd)(CO)3(g) + 2 O* → Ru(s) + CHCCC* + 5 CO(g) + 9/2 H2(g)", "steps": [{"step": "Ru(dmbd)(CO)3(g) → Ru(dmbd)(CO)3*", "rev-vdW-DF2": [-3.77, 0.0, 3.7, 3.7, 3.6], "r²SCAN+rVV10": [-4.39, 0.0, 3.7, 3.7, 3.6], "optB88-vdW": [-3.63, 0.0, 3.7, 3.7, 3.6], "RPBE": [-0.92, 0.0, 3.7, 3.7, 3.6]}, {"step": "Ru(dmbd)(CO)3* → Ru(CH3C(CH)C(CH2)CH3)(CO)3* + H*", "note": "Its top is the highest of several saddles.", "rev-vdW-DF2": [-0.33, 0.28, 12.8, 12.9, 13.0], "r²SCAN+rVV10": [-0.41, 0.17, 13.0, 13.1, 13.1], "optB88-vdW": [-0.18, 0.41, 11.4, 11.7, 12.0], "RPBE": [-0.36, 0.57, 9.6, 10.3, 10.8], "bonds_at_the_saddle": "C–H 1.59 Å", "log10_prefactor": 15.3}, {"step": "Ru(CH3C(CH)C(CH2)CH3)(CO)3* → Ru(CO)3* + CH3C(CH)C(CH2)CH3*", "rev-vdW-DF2": [-0.63, 0.07, 11.8, 12.0, 12.1], "r²SCAN+rVV10": [-0.69, 0.11, 11.4, 11.6, 11.8], "optB88-vdW": [-0.53, 0.0, 12.7, 12.7, 12.7], "RPBE": [-0.53, 0.0, 13.0, 13.1, 13.1], "bonds_at_the_saddle": "Ru–C 2.80 Å", "log10_prefactor": 12.6}, {"step": "CH3C(CH)C(CH2)CH3* → CH3C(C)C(CH2)CH3* + H*", "rev-vdW-DF2": [-0.33, 0.25, 11.4, 11.7, 12.0], "r²SCAN+rVV10": [-0.37, 0.25, 11.4, 11.8, 12.0], "optB88-vdW": [-0.31, 0.27, 11.2, 11.6, 11.8], "RPBE": [-0.33, 0.25, 11.4, 11.7, 12.0], "bonds_at_the_saddle": "C–H 1.59 Å", "log10_prefactor": 13.9}, {"step": "CH3C(C)C(CH2)CH3* → CH3C(C)C(CH)CH3* + H*", "rev-vdW-DF2": [-0.56, 0.18, 12.2, 12.4, 12.5], "r²SCAN+rVV10": [-0.62, 0.16, 12.5, 12.6, 12.7], "optB88-vdW": [-0.47, 0.27, 11.3, 11.6, 11.9], "RPBE": [-0.53, 0.21, 11.9, 12.1, 12.3], "bonds_at_the_saddle": "C–H 1.49 Å", "log10_prefactor": 14.0}, {"step": "CH3C(C)C(CH)CH3* → CH3C(C)C(C)CH3* + H*", "rev-vdW-DF2": [-0.27, 0.3, 11.0, 11.4, 11.7], "r²SCAN+rVV10": [-0.29, 0.31, 10.9, 11.3, 11.6], "optB88-vdW": [-0.24, 0.33, 10.6, 11.1, 11.4], "RPBE": [-0.27, 0.3, 10.9, 11.4, 11.7], "bonds_at_the_saddle": "C–H 1.59 Å", "log10_prefactor": 14.0}, {"step": "CH3C(C)C(C)CH3* → CH3C(C)C(C)CH2* + H*", "rev-vdW-DF2": [-0.09, 0.78, 6.2, 7.3, 8.2], "r²SCAN+rVV10": [-0.2, 0.73, 6.6, 7.7, 8.5], "optB88-vdW": [0.01, 0.88, 5.0, 6.4, 7.4], "RPBE": [0.14, 0.99, 3.9, 5.5, 6.6], "bonds_at_the_saddle": "C–H 1.47 Å", "log10_prefactor": 14.2}, {"step": "CH3C(C)C(C)CH2* → CH2C(C)C(C)CH2* + H*", "rev-vdW-DF2": [-0.02, 0.9, 4.7, 6.1, 7.1], "r²SCAN+rVV10": [-0.12, 0.86, 5.1, 6.4, 7.4], "optB88-vdW": [0.08, 1.0, 3.7, 5.3, 6.4], "RPBE": [0.23, 1.12, 2.4, 4.2, 5.5], "bonds_at_the_saddle": "C–H 1.45 Å", "log10_prefactor": 14.0}, {"step": "CH2C(C)C(C)CH2* + O* → CH2C(C)C(C)CH2O*", "rev-vdW-DF2": [1.21, 1.69, -4.7, -1.6, 0.6], "r²SCAN+rVV10": [1.38, 1.95, -7.5, -3.9, -1.3], "optB88-vdW": [1.19, 1.63, -4.1, -1.1, 1.0], "RPBE": [1.18, 1.66, -4.4, -1.3, 0.8], "bonds_at_the_saddle": "C–O 1.99 Å", "log10_prefactor": 13.3}, {"step": "CH2C(C)C(C)CH2O* → CH2C(C)C(C)CHO* + H*", "rev-vdW-DF2": [-0.28, 0.91, 5.0, 6.4, 7.5], "r²SCAN+rVV10": [-0.37, 0.9, 5.0, 6.5, 7.5], "optB88-vdW": [-0.18, 1.0, 4.0, 5.6, 6.7], "RPBE": [-0.22, 1.03, 3.7, 5.3, 6.5], "bonds_at_the_saddle": "C–H 1.59 Å", "log10_prefactor": 14.4}, {"step": "CH2C(C)C(C)CHO* → CH2C(C)C(C)CO* + H*", "rev-vdW-DF2": [0.16, 0.79, 6.8, 8.1, 9.0], "r²SCAN+rVV10": [0.16, 0.87, 6.0, 7.4, 8.4], "optB88-vdW": [0.19, 0.79, 6.9, 8.1, 9.0], "RPBE": [-0.05, 0.58, 9.0, 9.9, 10.5], "bonds_at_the_saddle": "C–H 1.56 Å", "log10_prefactor": 15.0}, {"step": "CH2C(C)C(C)CO* → CH2C(C)CC* + CO*", "rev-vdW-DF2": [-0.51, 0.65, 6.9, 8.1, 8.9], "r²SCAN+rVV10": [-0.61, 0.71, 6.3, 7.5, 8.4], "optB88-vdW": [-0.54, 0.61, 7.3, 8.4, 9.1], "RPBE": [-0.62, 0.71, 6.3, 7.5, 8.4], "bonds_at_the_saddle": "C–C 2.05 Å", "log10_prefactor": 13.8}, {"step": "Ru(CO)3* → Ru(CO)2* + CO*", "note": "Its top isn't a converged saddle, but is held where a learned potential's was.", "rev-vdW-DF2": [-0.11, 0.21, 11.0, 11.3, 11.6], "r²SCAN+rVV10": [-0.18, 0.24, 10.7, 11.1, 11.4], "optB88-vdW": [-0.08, 0.23, 10.8, 11.2, 11.5], "RPBE": [-0.05, 0.26, 10.4, 10.9, 11.2], "log10_prefactor": 13.2}, {"step": "CH2C(C)CC* → CH2CCC* + C*", "rev-vdW-DF2": [-0.16, 1.26, 0.9, 3.1, 4.7], "r²SCAN+rVV10": [-0.24, 1.39, -0.6, 1.9, 3.7], "optB88-vdW": [-0.17, 1.22, 1.3, 3.5, 5.0], "RPBE": [-0.15, 1.09, 2.7, 4.6, 6.0], "bonds_at_the_saddle": "C–C 1.91 Å", "log10_prefactor": 14.2}, {"step": "Ru(CO)2* → Ru(CO)* + CO*", "rev-vdW-DF2": [0.18, 0.41, 9.1, 9.9, 10.5], "r²SCAN+rVV10": [0.25, 0.51, 8.0, 9.0, 9.7], "optB88-vdW": [0.07, 0.33, 10.0, 10.6, 11.1], "RPBE": [-0.23, 0.13, 12.1, 12.4, 12.6], "bonds_at_the_saddle": "Ru–O 3.27 Å", "log10_prefactor": 13.5}, {"step": "CH2CCC* → CHCCC* + H*", "rev-vdW-DF2": [-0.12, 0.62, 8.1, 9.0, 9.7], "r²SCAN+rVV10": [-0.19, 0.59, 8.4, 9.3, 9.9], "optB88-vdW": [-0.02, 0.71, 7.1, 8.2, 9.0], "RPBE": [0.0, 0.72, 7.0, 8.1, 8.9], "bonds_at_the_saddle": "C–H 1.50 Å", "log10_prefactor": 14.5}, {"step": "Ru(CO)* → Ru* + CO*", "rev-vdW-DF2": [-0.19, 0.27, 10.0, 10.5, 10.9], "r²SCAN+rVV10": [-0.21, 0.27, 9.9, 10.5, 10.8], "optB88-vdW": [-0.22, 0.26, 10.1, 10.5, 10.9], "RPBE": [-0.22, 0.31, 9.6, 10.2, 10.6], "bonds_at_the_saddle": "Ru–C 2.84 Å", "log10_prefactor": 12.9}, {"step": "C* + O* → CO*", "rev-vdW-DF2": [0.25, 2.28, -10.4, -6.1, -3.2], "r²SCAN+rVV10": [0.44, 2.51, -12.7, -8.1, -4.8], "optB88-vdW": [0.18, 2.3, -10.6, -6.3, -3.3], "RPBE": [-0.21, 2.21, -9.6, -5.5, -2.6], "bonds_at_the_saddle": "C–O 1.77 Å", "log10_prefactor": 13.9}, {"step": "CO* → CO(g)", "times": "5", "rev-vdW-DF2": [2.03, 2.03, -5.3, -1.7, 0.8], "r²SCAN+rVV10": [2.22, 2.22, -7.3, -3.4, -0.6], "optB88-vdW": [1.99, 1.99, -4.8, -1.3, 1.1], "RPBE": [1.65, 1.65, -1.2, 1.7, 3.7], "log10_prefactor": 16.2}, {"step": "2 H* → H2*, with no saddle by assumption", "times": "9/2", "note": "Many starts of H2* fell apart as they relaxed on the learned potential PET-MAD, so the simulation lets it split and rejoin with no saddle, beside any path that has one. DFT didn't test that.", "reaction_energy_eV": {"rev-vdW-DF2": 0.71, "r²SCAN+rVV10": 0.77, "optB88-vdW": 0.67, "RPBE": 0.66}}, {"step": "H2* → H2(g)", "times": "9/2", "rev-vdW-DF2": [0.52, 0.52, 9.1, 9.9, 10.5], "r²SCAN+rVV10": [0.69, 0.69, 7.3, 8.5, 9.3], "optB88-vdW": [0.44, 0.44, 9.9, 10.6, 11.1], "RPBE": [0.28, 0.28, 11.6, 12.0, 12.3], "log10_prefactor": 14.5}, {"step": "Ru* → Ru(s)", "reaction_energy_eV": {"rev-vdW-DF2": -1.34, "r²SCAN+rVV10": -1.37, "optB88-vdW": -1.26, "RPBE": -1.24}}]}, {"dose": "N2O", "sum": "CHCCC* + 10 N2O(g) → 4 CO2(g) + 1/2 H2(g) + 10 N2(g) + 2 O*", "steps": [{"step": "CHCCC* → CHC* + C2*", "rev-vdW-DF2": [-0.2, 1.25, -0.1, 2.2, 3.7], "r²SCAN+rVV10": [-0.32, -0.2, 2.0, 3.6], "optB88-vdW": [-0.15, 1.34, -1.0, 1.4, 3.1], "RPBE": [-0.18, 1.29, -0.4, 1.9, 3.5], "bonds_at_the_saddle": "C–C 1.91 Å", "log10_prefactor": 13.2}, {"step": "N2O(g) → N2O*", "times": "10", "rev-vdW-DF2": [-1.25, 0.0, 5.1, 5.0, 5.0], "r²SCAN+rVV10": [-1.47, 0.0, 5.1, 5.0, 5.0], "optB88-vdW": [-1.22, 0.0, 5.1, 5.0, 5.0], "RPBE": [-0.2, 0.0, 3.6, 3.3, 3.1]}, {"step": "N2O* → N2* + O*", "times": "10", "rev-vdW-DF2": [-2.83, 0.04, 12.1, 12.2, 12.2], "r²SCAN+rVV10": [-2.99, 0.02, 12.3, 12.3, 12.4], "optB88-vdW": [-2.95, 0.04, 12.1, 12.2, 12.2], "RPBE": [-3.04, 0.08, 11.7, 11.9, 12.0], "bonds_at_the_saddle": "N–O 1.43 Å", "log10_prefactor": 12.6}, {"step": "CHC* → CH* + C*", "rev-vdW-DF2": [-0.3, 1.04, 2.1, 3.9, 5.3], "r²SCAN+rVV10": [-0.41, 1.07, 1.8, 3.7, 5.1], "optB88-vdW": [-0.32, 1.03, 2.2, 4.0, 5.4], "RPBE": [-0.26, 1.05, 2.0, 3.9, 5.2], "bonds_at_the_saddle": "C–C 2.12 Å", "log10_prefactor": 13.1}, {"step": "C2* + O* → CCO*", "rev-vdW-DF2": [0.15, 2.1, -9.1, -5.2, -2.5], "r²SCAN+rVV10": [0.38, 2.34, -11.6, -7.3, -4.2], "optB88-vdW": [0.06, 2.11, -9.2, -5.3, -2.5], "RPBE": [-0.3, 2.02, -8.3, -4.5, -1.9], "bonds_at_the_saddle": "C–O 1.78 Å", "log10_prefactor": 13.3}, {"step": "CCO* → CO* + C*", "rev-vdW-DF2": [-0.63, 0.38, 9.0, 9.6, 10.0], "r²SCAN+rVV10": [-0.81, 0.31, 9.7, 10.2, 10.6], "optB88-vdW": [-0.62, 0.43, 8.4, 9.2, 9.7], "RPBE": [-0.59, 0.44, 8.4, 9.1, 9.6], "bonds_at_the_saddle": "C–C 1.76 Å", "log10_prefactor": 13.0}, {"step": "N2* → N2(g)", "times": "10", "rev-vdW-DF2": [0.74, 0.74, 8.0, 9.2, 10.1], "r²SCAN+rVV10": [0.84, 0.84, 7.0, 8.4, 9.3], "optB88-vdW": [0.73, 0.73, 8.1, 9.3, 10.2], "RPBE": [0.31, 0.31, 12.6, 13.0, 13.1], "log10_prefactor": 15.8}, {"step": "CH* → C* + H*", "rev-vdW-DF2": [0.05, 0.84, 5.2, 6.6, 7.6], "r²SCAN+rVV10": [-0.04, 0.82, 5.4, 6.8, 7.8], "optB88-vdW": [0.11, 0.9, 4.6, 6.1, 7.2], "RPBE": [0.12, 0.9, 4.7, 6.2, 7.2], "bonds_at_the_saddle": "C–H 1.62 Å", "log10_prefactor": 14.1}, {"step": "C* + O* → CO*", "times": "3", "values": "as above"}, {"step": "CO* + O* → CO2*", "times": "4", "rev-vdW-DF2": [1.39, 1.67, -4.9, -1.8, 0.4], "r²SCAN+rVV10": [1.45, 1.85, -6.7, -3.3, -0.9], "optB88-vdW": [1.46, 1.68, -5.0, -1.9, 0.3], "RPBE": [1.5, 1.68, -4.9, -1.8, 0.3], "bonds_at_the_saddle": "O–C 1.69 Å", "log10_prefactor": 12.9}, {"step": "CO2* → CO2(g)", "times": "4", "rev-vdW-DF2": [0.5, 0.5, 10.9, 11.8, 12.4], "r²SCAN+rVV10": [0.74, 0.74, 8.3, 9.7, 10.6], "optB88-vdW": [0.45, 0.45, 11.4, 12.2, 12.8], "RPBE": [-0.37, 0.0, 13.0, 13.1, 13.1], "log10_prefactor": 16.2}, {"step": "2 H* → H2*, with no saddle by assumption", "times": "1/2", "values": "as above"}, {"step": "H2* → H2(g)", "times": "1/2", "values": "as above"}]}]}, "competing_reactions": {"fastest_steps_of_each_reactant_and_ligand": {"Ru(dmbd)(CO)3*": [{"step": "Ru(dmbd)(CO)3* → Ru(CH3C(CH)C(CH2)CH3)(CO)3* + H*", "values": "as above"}, {"step": "Ru(dmbd)(CO)3* → Ru(dmbd)(CO)2* + CO*", "rev-vdW-DF2": [-0.43, 0.2, 10.1, 10.6, 10.9], "r²SCAN+rVV10": [-0.44, 0.17, 10.5, 10.9, 11.1], "optB88-vdW": [-0.41, 0.27, 9.4, 10.0, 10.4], "RPBE": [-0.95, 0.0, 12.6, 12.6, 12.6], "bonds_at_the_saddle": "Ru–C 2.49 Å", "log10_prefactor": 12.4}, {"step": "Ru(dmbd)(CO)3* → Ru(CO)3* + dmbd*", "note": "Its top isn't a converged saddle, but is held where a learned potential's was.", "rev-vdW-DF2": [-0.54, 0.3, 2.7, 4.3], "r²SCAN+rVV10": [-0.63, 1.33, -0.3, 2.1, 3.9], "optB88-vdW": [-0.34, 1.31, -0.1, 2.3, 4.0], "RPBE": [-0.5, 1.12, 1.9, 4.0, 5.4], "log10_prefactor": 13.8}, {"step": "Ru(dmbd)(CO)3* → Ru(dmbd)(CO)3(g)", "rev-vdW-DF2": [3.77, 3.77, -20.1, -13.1, -8.2], "r²SCAN+rVV10": [4.39, 4.39, -26.7, -18.5, -12.8], "optB88-vdW": [3.63, 3.63, -18.7, -11.9, -7.1], "RPBE": [0.92, 0.92, 10.2, 12.0, 13.1], "log10_prefactor": 20.1}], "N2O*": [{"step": "N2O* → NO* + N*", "rev-vdW-DF2": [-2.16, 0.07, 12.2, 12.3, 12.4], "r²SCAN+rVV10": [-2.24, 0.1, 11.9, 12.1, 12.2], "optB88-vdW": [-2.15, 0.07, 12.2, 12.4, 12.4], "RPBE": [-2.19, 0.05, 12.4, 12.5, 12.5], "bonds_at_the_saddle": "N–N 1.62 Å", "log10_prefactor": 12.9}, {"step": "N2O* → N2* + O*", "values": "as above"}, {"step": "N2O* → N2O(g)", "rev-vdW-DF2": [1.25, 1.25, 3.3, 5.6, 7.2], "r²SCAN+rVV10": [1.47, 1.47, 1.0, 3.7, 5.6], "optB88-vdW": [1.22, 1.22, 3.7, 5.9, 7.5], "RPBE": [0.2, 0.2, 13.0, 13.1, 13.1], "log10_prefactor": 16.6}], "dmbd*": [{"step": "dmbd* → CH3C(CH)C(CH2)CH3* + H*", "rev-vdW-DF2": [-0.42, 0.22, 11.9, 12.1, 12.3], "r²SCAN+rVV10": [-0.47, 0.22, 11.8, 12.1, 12.3], "optB88-vdW": [-0.37, 0.27, 11.4, 11.7, 11.9], "RPBE": [-0.39, 0.25, 11.5, 11.8, 12.0], "bonds_at_the_saddle": "C–H 1.56 Å", "log10_prefactor": 14.0}, {"step": "dmbd* + O* → CH3C(CH)C(CH2)CH3* + OH*", "rev-vdW-DF2": [0.31, 1.32, 0.5, 2.8, 4.4], "r²SCAN+rVV10": [0.34, 1.42, -0.6, 1.9, 3.6], "optB88-vdW": [0.32, 1.37, 0.0, 2.3, 4.0], "RPBE": [0.28, 1.35, 0.2, 2.6, 4.2], "bonds_at_the_saddle": "C–H 1.50 Å, H–O 1.28 Å", "log10_prefactor": 14.4}, {"step": "dmbd* → dmbd(g)", "rev-vdW-DF2": [2.54, 2.54, -9.0, -4.2, -0.8], "r²SCAN+rVV10": [2.95, 2.95, -13.4, -7.8, -3.9], "optB88-vdW": [2.28, 2.28, -6.2, -1.9, 1.1], "RPBE": [0.68, 0.68, 10.8, 12.2, 13.1], "log10_prefactor": 18.2}], "CO*": [{"step": "CO* → CO(g)", "values": "as above"}, {"step": "CO* → C* + O*", "rev-vdW-DF2": [-0.25, 2.03, -8.7, -5.1, -2.5], "r²SCAN+rVV10": [-0.44, 2.07, -9.1, -5.4, -2.8], "optB88-vdW": [-0.18, 2.13, -9.8, -5.9, -3.2], "RPBE": [0.21, 2.42, -12.9, -8.5, -5.4], "bonds_at_the_saddle": "C–O 1.77 Å", "log10_prefactor": 12.8}]}, "the_precursor_alone": {"about": "One dose and purge of the precursor on the clean face at 400 °C, in rev-vdW-DF2's simulation.", "gases_given_off_less_taken_up_per_nm2": {"H2(g)": 8.7, "CO(g)": 8.7, "Ru(dmbd)(CO)3(g)": -2.9, "C2H2(g)": 0.25}, "left_on_each_nm2": {"CH3C(C)CCH*": 2.7, "C2*": 1.5, "CH*": 0.096, "CHC*": 0.061}, "one_of_its_routes": "Ru(dmbd)(CO)3(g) → Ru(s) + CH3C(C)CCH* + 1/2 C2H2(g) + 3 CO(g) + 5/2 H2(g)", "steps": [{"step": "Ru(dmbd)(CO)3(g) → Ru(dmbd)(CO)3*", "values": "as above"}, {"step": "Ru(dmbd)(CO)3* → Ru(CH3C(CH)C(CH2)CH3)(CO)3* + H*", "values": "as above"}, {"step": "Ru(CH3C(CH)C(CH2)CH3)(CO)3* → Ru(CO)3* + CH3C(CH)C(CH2)CH3*", "values": "as above"}, {"step": "CH3C(CH)C(CH2)CH3* → CH3C(C)C(CH2)CH3* + H*", "values": "as above"}, {"step": "CH3C(C)C(CH2)CH3* → CH3C(C)C(CH)CH3* + H*", "values": "as above"}, {"step": "CH3C(C)C(CH)CH3* → CH3C(C)CCH3* + CH*", "rev-vdW-DF2": [0.05, 0.79, 4.9, 6.4, 7.4], "r²SCAN+rVV10": [-0.07, 0.83, 4.5, 6.0, 7.1], "optB88-vdW": [0.05, 0.81, 4.8, 6.2, 7.3], "RPBE": [0.14, 0.83, 4.5, 6.0, 7.1], "bonds_at_the_saddle": "C–C 1.94 Å", "log10_prefactor": 13.3}, {"step": "Ru(CO)3* → Ru(CO)2* + CO*", "values": "as above"}, {"step": "CH3C(C)CCH3* → CH3C(C)CCH2* + H*", "rev-vdW-DF2": [-0.33, 0.33, 10.5, 10.9, 11.2], "r²SCAN+rVV10": [-0.35, 0.35, 10.2, 10.7, 11.1], "optB88-vdW": [-0.26, 0.41, 9.7, 10.2, 10.7], "RPBE": [-0.22, 0.42, 9.6, 10.2, 10.6], "bonds_at_the_saddle": "C–H 1.55 Å", "log10_prefactor": 13.8}, {"step": "CH3C(C)CCH2* → CH3C(C)CCH* + H*", "rev-vdW-DF2": [-0.32, 0.38, 10.3, 10.9, 11.2], "r²SCAN+rVV10": [-0.39, 0.34, 10.7, 11.2, 11.5], "optB88-vdW": [-0.21, 0.48, 9.3, 10.0, 10.5], "RPBE": [-0.26, 0.42, 9.9, 10.5, 10.9], "bonds_at_the_saddle": "C–H 1.52 Å", "log10_prefactor": 14.2}, {"step": "Ru(CO)2* → Ru(CO)* + CO*", "values": "as above"}, {"step": "Ru(CO)* → Ru* + CO*", "values": "as above"}, {"step": "CO* → CO(g)", "times": "3", "values": "as above"}, {"step": "2 CH* → C2H2*", "times": "1/2", "rev-vdW-DF2": [0.42, 1.22, -0.2, 2.1, 3.7], "r²SCAN+rVV10": [0.53, 1.34, -1.6, 1.0, 2.7], "optB88-vdW": [0.45, 1.23, -0.4, 2.0, 3.6], "RPBE": [0.38, 1.17, 0.3, 2.5, 4.1], "bonds_at_the_saddle": "C–C 2.09 Å", "log10_prefactor": 12.8}, {"step": "C2H2* → C2H2(g)", "times": "1/2", "rev-vdW-DF2": [3.22, 3.22, -17.1, -11.2, -7.1], "r²SCAN+rVV10": [3.5, 3.5, -20.1, -13.7, -9.2], "optB88-vdW": [3.0, 3.0, -14.8, -9.3, -5.5], "RPBE": [2.42, 2.42, -8.7, -4.2, -1.1], "log10_prefactor": 17.1}, {"step": "2 H* → H2*, with no saddle by assumption", "times": "5/2", "values": "as above"}, {"step": "H2* → H2(g)", "times": "5/2", "values": "as above"}, {"step": "Ru* → Ru(s)", "values": "as above"}]}, "by_thermodynamics": {"about": "Each reactant's most favourable overall reaction by itself or with the film, whatever its rate, among the calculated solids and this network's gases, by rev-vdW-DF2's free energy at 300 °C.", "Ru(dmbd)(CO)3": {"reaction": "Ru(dmbd)(CO)3(g) → Ru(s) + 5 C(s) + 3/2 CO2(g) + 5/2 CH4(g)", "electronic energy, and free energy at 200, 300 and 400 °C with each gas at 1 bar, in eV": {"rev-vdW-DF2": [-3.3, -4.96, -5.27, -5.58], "r²SCAN+rVV10": [-3.36, -5.02, -5.33, -5.63], "optB88-vdW": [-3.24, -4.9, -5.21, -5.51], "RPBE": [-2.76, -4.42, -4.73, -5.03]}, "agreement": "The functionals agree on the sign at 300 °C, where they differ by up to 0.60 eV, or 12% of its mean size."}, "N2O": {"reaction": "1/2 Ru(s) + N2O(g) → 1/2 RuO2(s) + N2(g)", "electronic energy, and free energy at 200, 300 and 400 °C with each gas at 1 bar, in eV": {"rev-vdW-DF2": [-2.04, -1.99, -1.97, -1.95], "r²SCAN+rVV10": [-2.28, -2.23, -2.21, -2.2], "optB88-vdW": [-2.26, -2.21, -2.19, -2.17], "RPBE": [-1.65, -1.6, -1.58, -1.56]}, "agreement": "The functionals agree on the sign at 300 °C, where they differ by up to 0.63 eV, or 32% of its mean size."}}, "decomposition_in_the_gas": {"method": "Single points in Gaussian bases in our DFT code, on PBE0-D3(BJ) structures, for the single steps that a search with the learned potential OrbMol-v2 found likeliest. Saddles have transition-state theory's rates, and bonds that break without one a ceiling, from rejoining at every collision. The rates are for 10 Pa of the vapour in 100 Pa of N2, and are forward ones alone, so less is lost where the products rejoin. Surfaces, chains and routes of several steps aren't counted, and can be far faster. Against 5 measured rates of silanes' and aluminium alkyls' eliminations at high pressure, the rates were off by a mean factor of 18.1 in ωB97M-V, 19.8 in PBE0-D3(BJ) and 86.0 in r²SCAN-D4. As free-energy barriers, in ωB97M-V, 8 differences between them of over 0.2 eV (0.68 on average) were 29% off, and 100% had the right sign. So ωB97M-V missed our pass mark (tenfold, with differences under 50% off and 85% right in sign). No transition metal's rate was checked, nor the slowing at low pressure. These rates aren't in the simulation.", "Ru(dmbd)(CO)3": {"fastest_at_400_°C": "Ru(dmbd)(CO)3 → Ru(dmbd)(CO)2 + CO", "log10 of a ceiling on the calculated channels' forward rate per second at 200, 300 and 400 °C": {"ωB97M-V": [0.7, 3.8, 5.8], "PBE0-D3(BJ)": [-1.4, 2.1, 4.5], "r²SCAN-D4": [-1.9, 1.7, 4.2], "ωB97M(2)": [-1.0, 2.4, 4.8], "CCSD(T)": [0.2, 3.4, 5.5]}}, "N2O": {"fastest_at_400_°C": "N2O → N2 + O", "doubts": ["Some of these results are doubtful; see the notes after them."], "log10 of a ceiling on the calculated channels' forward rate per second at 200, 300 and 400 °C": {"ωB97M-V": [-8.2, -5.2, -3.2], "PBE0-D3(BJ)": [-12.3, -8.5, -5.9], "r²SCAN-D4": [-14.2, -10.2, -7.3], "ωB97M(2)": [-8.5, -5.5, -3.4], "CCSD(T)": [-7.4, -4.6, -2.6]}, "notes_on_the_results": {"doubts": ["The fastest channel, N2O → N2 + O, needs a change of spin, so its real rate may be lower by many powers of ten."]}}}}, "simulated_growth": {"about": "Simulated every 25 °C. Growth is the metal's atoms a nm² in the last cycle, and counts from 0.15. It's unlimited, as in chemical vapour deposition, if it's over 30 or if a dose of the precursor by itself still deposits over a quarter as much after 200 to 1,900 s of it, on the shared steps, which lack any traps or routes that this cycle's add. That deposit may then still be changing, by tenfold or more. What one reactant deposits otherwise is named at about that share, and etching is a net loss of the metal. Such rates assume an endless supply of gas. Self-limited growth needn't be saturated, since the cycle may clear the residues that stop a reactant by itself. A window is where growth is self-limited, the metal's share of the deposit is within 9 at.% of the film's, the precursor doesn't go on depositing with its residues, and no foreign solid is named. One is named only if it's favoured at the end of every dose (in unlimited growth, of the precursor's), among the elements and the incomplete set of compounds, nearly all binary, that were calculated. The face also has to hold over one atom a nm² of each of its foreign elements, even if only in whole ligands, so a solid may be favoured within a window too. Of several, the one that gains most for each of its atoms is named, though another may be more stable. Where the cycles swing, and no solid passes that test in all of them, one that passes it in over half of them is named. All four functionals put every checked deposition from a halide, a carbonyl or RuO4 too far uphill, by about half of its enthalpy's mean size, so a lack of growth, or etching, may be false even where they agree.", "doubt": "The precursor's carbon has no sink in the model's main runs, so any that stays shuts the face, and limits the growth by assumption. A lack of deposition by the precursor alone, or a window's upper end, is therefore no sign that it's stable. In the other limit, if its carbon can also become graphite with no barrier, which may be too easy, the precursor alone first goes on depositing at 275 °C in rev-vdW-DF2. Only bare C atoms and chains become graphite, so any other fragments can jam the face, and delay that by over 100 K. Whether rev-vdW-DF2 has a window rests on which adsorbates are assumed to crowd each other.", "rev-vdW-DF2": {"outcomes": {"50 to 250 °C": "no growth of Ru, with solid C favoured", "275 to 300 °C": "self-limited growth, with solid C favoured", "325 to 625 °C": "self-limited growth", "650 °C": "no growth of Ru; the precursor by itself deposits more if its residues can form RuC (which is unstable to its elements at 300 °C, and so stands for an impure film)"}, "°C": [100, 150, 200, 250, 300, 350, 400], "Ru in a cycle": [0, 0, 0, 0, 3.2, 3.4, 3.6], "Ru from the precursor alone, with no sink for its carbon": [0.0057, 0, 0, 0, 0, 0, 0.035], "the same if its residues can form solids": [0.0057, 0, 0, 0, 0, 0, 0.06], "Ru from the precursor alone, if its residues can form solids, and its carbon graphite, with no barrier": [0.013, 0, 0, 0.0069, 3.7, 5.2, 38], "C left in broken ligands by its first dose": [9.9, 16, 17, 18, 17, 17, 17], "at_250_°C_where_the_cycles_give_no_growth": {"left_on_each_nm2": {"O*": 14, "CHCCC*": 4.2, "CH2C(C)CC*": 0.084}, "most_limiting_step": "CHCCC* → CHC* + C2*, in the dose and purge of N2O. Its barrier on the bare face is 1.25 eV. Made ten times faster both ways, it raises the growth a few cycles later from 0.00015 to 0.00092, the most of 2 tried that pile up no residue. Over the last 20 of 200 more cycles the mean growth is 0.00097 with that haste, and 0.00012 without."}}, "r²SCAN+rVV10": {"outcomes": {"50 to 275 °C": "no growth of Ru, with solid C favoured", "300 to 325 °C": "self-limited growth, with solid C favoured", "350 to 525 °C": "self-limited growth", "550 to 650 °C": "self-limited growth; the precursor by itself deposits more if its residues can form RuC (which is unstable to its elements at 300 °C, and so stands for an impure film)"}, "°C": [100, 150, 200, 250, 300, 350, 400], "Ru in a cycle": [0, 0, 0, 0, 0.73, 3.4, 3.4], "Ru from the precursor alone, with no sink for its carbon": [0.008, 0, 0, 0, 0, 0, 0.0066], "Ru from the precursor alone, if its residues can form solids, and its carbon graphite, with no barrier": [0.0092, 0, 0, 0, 3.7, 4.0, 9.9], "C left in broken ligands by its first dose": [10, 12, 18, 18, 18, 17, 17], "at_275_°C_where_the_cycles_give_no_growth": {"left_on_each_nm2": {"O*": 16, "CHCCC*": 2.0, "CH2C(C)CC*": 1.8}, "most_limiting_step": "CH2C(C)CC* → CH2CCC* + C*, in the dose and purge of N2O. Its barrier on the bare face is 1.39 eV. Made ten times faster both ways, it raises the growth a few cycles later from 0.00015 to 0.0015, the most of 2 tried that pile up no residue. Over the last 20 of 200 more cycles the mean growth is 0.00083 with that haste, and 0.00015 without."}}, "optB88-vdW": {"outcomes": {"50 to 250 °C": "no growth of Ru, with solid C favoured", "275 to 300 °C": "self-limited growth, with solid C favoured", "325 to 550 °C": "self-limited growth", "575 to 600 °C": "self-limited growth; the precursor by itself deposits more if its residues can form RuC (which is unstable to its elements at 300 °C, and so stands for an impure film)", "625 °C": "unlimited growth, with solid C favoured; the precursor by itself deposits more if its residues can form RuC (which is unstable to its elements at 300 °C, and so stands for an impure film)", "650 °C": "etching; the precursor by itself deposits more if its residues can form RuC (which is unstable to its elements at 300 °C, and so stands for an impure film)"}, "°C": [100, 150, 200, 250, 300, 350, 400], "Ru in a cycle": [0, 0, 0, 0, 2.5, 3.4, 3.6], "Ru from the precursor alone, with no sink for its carbon": [0, 0, 0, 0, 0, 0.011, 0.17], "the same if its residues can form solids": [0, 0, 0, 0, 0, 0.012, 0.24], "Ru from the precursor alone, if its residues can form solids, and its carbon graphite, with no barrier": [0, 0, 0, 0, 3.6, 4.8, 28], "C left in broken ligands by its first dose": [10, 17, 17, 17, 17, 17, 17], "at_250_°C_where_the_cycles_give_no_growth": {"left_on_each_nm2": {"O*": 14, "CHCCC*": 4.3}, "most_limiting_step": "None was confirmed. Making CH2C(C)CC* → CH2CCC* + C* ten times faster both ways raises the growth a few cycles later from 0.0001 to 0.00046, the most of 2 tried that pile up no residue, but that gain fades. Over the last 20 of 200 more cycles the mean growth is 2.5e-05 with that haste, and 3.8e-05 without. No other step was followed so long."}}, "RPBE": {"outcomes": {"50 to 300 °C": "no growth of Ru, with solid C favoured", "325 to 400 °C": "self-limited growth, with solid C favoured", "425 to 650 °C": "self-limited growth"}, "°C": [100, 150, 200, 250, 300, 350, 400], "Ru in a cycle": [0, 0, 0, 0.013, 0.07, 0.34, 0.71], "Ru from the precursor alone, with no sink for its carbon": [0, 0, 0, 0, 0, 0, 0], "Ru from the precursor alone, if its residues can form solids, and its carbon graphite, with no barrier": [0, 0, 0.59, 4.9, 51, 190, 560], "still_changing_in_the_last_cycle": "50 and 200 to 225 °C", "where_the_layer_swings_from_cycle_to_cycle_so_that_the_last_ones'_mean_is_given": "450 and 500 °C", "C left in broken ligands by its first dose": [6.9, 11, 12, 11, 8.9, 5.8, 4.1], "at_300_°C_where_the_cycles_give_no_growth": {"left_on_each_nm2": {"O*": 5.2, "C*": 3.9, "N*": 0.63}, "most_limiting_step": "C* + O* → CO*, in the dose and purge of N2O. Its barrier on the bare face is 2.21 eV. Made ten times faster both ways, it raises the growth a few cycles later from 0.07 to 0.21, the most of 27 tried that pile up no residue. Over the last 20 of 200 more cycles the mean growth is 0.13 with that haste, and 0.07 without."}}, "rev-vdW-DF2, if every adsorbate crowds every other": {"50 to 375 °C": "no growth of Ru, with solid C favoured", "400 °C": "self-limited growth, with solid C favoured; the precursor by itself deposits more if its residues can form RuC (which is unstable to its elements at 300 °C, and so stands for an impure film)", "425 to 450 °C": "self-limited growth, with solid C favoured", "475 °C": "no growth of Ru, with solid RuO2 favoured; the precursor by itself deposits more if its residues can form RuC (which is unstable to its elements at 300 °C, and so stands for an impure film)", "500 °C": "etching, with solid RuO2 favoured; the precursor by itself deposits more if its residues can form RuC (which is unstable to its elements at 300 °C, and so stands for an impure film)", "525 to 650 °C": "etching; the precursor by itself deposits more if its residues can form RuC (which is unstable to its elements at 300 °C, and so stands for an impure film)"}}, "one_simulated_cycle": {"about": "Cycle 5 of rev-vdW-DF2's simulation at 375 °C, on each nm². Only the largest amounts are given.", "doses": [{"dose": "Ru(dmbd)(CO)3", "gases_given_off_less_taken_up": {"H2(g)": 15, "CO(g)": 13, "Ru(dmbd)(CO)3(g)": -3.5, "CO2(g)": 3.2, "HCN(g)": 0.54, "H2O(g)": 0.028}, "left_after_its_purge": {"O*": 4.6, "CHCCC*": 3.4, "C*": 0.72, "CHCC*": 0.11, "C2*": 0.067}}, {"dose": "N2O", "gases_given_off_less_taken_up": {"N2O(g)": -38, "N2(g)": 37, "CO2(g)": 14, "H2(g)": 1.8, "CO(g)": 0.65, "NO(g)": 0.54, "H2O(g)": 0.029}, "left_after_its_purge": {"O*": 14, "CN*": 0.54}}]}, "simulated_window_up_to_400_°C": {"rev-vdW-DF2": "325 to 400 °C", "r²SCAN+rVV10": "350 to 400 °C", "optB88-vdW": "325 to 400 °C", "RPBE": "none", "agreement": "The functionals disagree on whether there is one.", "rev-vdW-DF2, if every adsorbate crowds every other": "none", "what the precursor's own deposition leaves of each window if its carbon can also become graphite with no barrier": {"rev-vdW-DF2": "none", "r²SCAN+rVV10": "none", "optB88-vdW": "none"}, "caveat": "Within rev-vdW-DF2's window, a long dose of the precursor by itself favours solid C. It might go on decomposing on that solid, which the model can't show, so a real window may end far lower.", "solids_within_a_cycle": "At 375 °C rev-vdW-DF2 favours solid C after Ru(dmbd)(CO)3, by 0.96 eV an atom; and RuO2 after N2O, by 0.05 eV an atom. The model keeps such atoms on top, for another dose to remove, so a real film may be less pure, or that solid.", "self-limited growth, without the window's other conditions": {"rev-vdW-DF2": "275 to 400 °C", "r²SCAN+rVV10": "300 to 400 °C", "optB88-vdW": "275 to 400 °C", "RPBE": "325 to 400 °C"}}}